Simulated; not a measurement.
{"formula": "CsH2PO4", "space_group": "P2_1/m", "property": "sound speeds, the Debye temperature, and rough estimates of the thermal conductivity", "method": {"name": "Christoffel's equation for sound, starting from the crystal as relaxed in LAK", "program": "VASP 6.6.1", "run_in": "LAK", "by_quantity": ["Debye temperature, longitudinal speed of sound, transverse speed of sound: LAK, from the elastic constants"], "in_general": "The elastic constants, from strained cells in the ground state's own method, give the speeds and the Debye temperature. Cahill's model gives the conductivity of a glass, and Slack's formula a rough one for the crystal, with no scattering calculated and the anharmonicity guessed from Poisson's ratio. In our test on 51 measured crystals, with r²SCAN's elastic constants, Slack's was typically off by a factor of 2.6, either way. The ground state's own program gives the stresses. Our own scripts fit the elastic constants to them, and apply the published formulas.", "caveats": ["In the real crystal, the H of each of the shortest hydrogen bonds lies in one of two places at random. Here it lies midway between them."]}, "caution": "Some of these results are doubtful; see the notes after them.", "values": {"longitudinal_sound_speed_of_a_polycrystal_in_km/s": 3.52, "shear_sound_speed_of_a_polycrystal_in_km/s": 1.8, "Debye_mean_of_the_sound_speeds_in_km/s": 1.92, "highest_sound_speed_in_any_direction_in_km/s": 5.03, "lowest_sound_speed_in_any_direction_in_km/s": 1.16, "acoustic_impedance_of_a_polycrystal_in_MRayl": 11.7, "Debye_temperature_from_the_elastic_constants_in_K": 236, "least_lattice_thermal_conductivity_at_300_K_by_Cahill's_model_in_W/(m_K)": 0.64, "lattice_thermal_conductivity_at_300_K_by_Slack's_formula_in_W/(m_K)": 0.4}, "structure": {"cell": {"a": 4.945, "b": 6.239, "c": 7.807, "beta": 108.23}, "sites": [["Cs", "2e", 0.4755, 0.25, 0.7375], ["H", "2a", 0, 0, 0], ["H", "2e", 0.6887, 0.25, 0.3576], ["P", "2e", 0.0323, 0.25, 0.2361], ["O", "2e", 0.3494, 0.25, 0.3206], ["O", "2e", 0.8998, 0.25, 0.3965], ["O", "4f", 0.0829, 0.547, 0.8762]], "relaxed_in": "LAK", "starting_structure": "a calculated one from the Materials Project"}, "notes_on_the_results": {"notes": ["Sound, from the elastic constants by VASP's LAK: in a polycrystal 3.52 km/s lengthwise and 1.80 in shear, from a bulk modulus of 27.0 GPa, a shear modulus of 10.8 GPa and a density of 3.34 g/cm³. Its acoustic impedance is 11.7 MRayl.", "The three waves' speeds in km/s are 5.01, 1.71 and 1.28 along a; 3.57, 1.79 and 1.51 along b; 3.33, 1.71 and 1.69 along c. Over all directions they range from 1.16 to 5.03.", "Debye temperature: 236 K, from a mean speed of 1.92 km/s, which is over the single crystal's directions and weights the slowest waves most.", "Cahill's model gives 0.64 W/(m K) at 300 K for the conductivity that its lattice would have as a glass, which is roughly the least that it could have.", "Slack's formula gives 0.39 W/(m K) at 300 K, for 16 atoms in the primitive cell and a Grüneisen parameter of 1.93, which is only guessed from Poisson's ratio, 0.32. No scattering of phonons was calculated. That is under the value for a glass, so one of the two estimates has failed here."]}, "run_times": {"this_calculation": ["The learned potential PET-OMat, finite-difference Hessian to precondition DFT's relaxation, 9 runs (16 atoms): 10 to 12 s each on 4 vCPUs (AMD EPYC), summing to 98 s.", "VASP, LAK relaxation in a fixed cell for the elastic constants, 9 runs (16 atoms, 72 k-points): from 3.3 min (3 steps) to 11 min (6 steps) on 16 vCPUs, summing to 67 min.", "Together these used 18 vCPU-hours."]}}